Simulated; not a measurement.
{"formula": "Co0.5Ir1.5Al9", "space_group": "P2_1/c", "property": "random alloy", "of": {"alloy": "(Co1-xIrx)2Al9", "x": 0.75}, "method": {"name": "r²SCAN on a special quasirandom cell of 88 atoms, at 0 K and without the entropy of mixing", "program": "The DFT code, and icet 4.0 for the arrangement", "known_error": "We have no test on such alloys, and in our tests on eight alloys of two metals, the mixing energy missed the measured or fitted one by 17 meV per atom on average, and by 48 in Cu–Au."}, "notes": ["In our tests two codes' mixing energies differed by up to 1.3 meV per atom, which here would be 0.04 eV in the interaction parameter.", "Neither end member was found to have moments, and the cell was calculated without spin.", "The cell holds only 4 Co atoms, so it is a rough stand-in for a random alloy.", "The distances are means over each shared site's 9 nearest atoms.", "The formation energy is relative to ferromagnetic fcc Co (lower in r²SCAN than its usual form), fcc Ir and fcc Al.", "r²SCAN puts the magnetic metals Cr, Fe and Co too low in energy beside many of their compounds, so one that has been made can seem unstable, most of all where that element is among its competing phases. In our tests, the formation energies of CoSb, Co₂P, Zr₂Co, HfCo₂, FeGe, FeSi and Cr₃Si lay about 0.1 to 0.2 eV per atom above measured ones, but those of Pt's alloys with Cr or Fe (CrPt₃, FePt, FePt₃ and Fe₃Pt) lay about as far below."], "structure": {"cell": {"a": 6.304, "b": 6.39, "c": 8.648, "beta": 95.22}, "sites": [[{"Co": 0.25, "Ir": 0.75}, "4e", 0.2638, 0.1221, 0.8316], ["Al", "2a", 0, 0, 0], ["Al", "4e", 0.0959, 0.7131, 0.2271], ["Al", "4e", 0.2141, 0.1071, 0.5401], ["Al", "4e", 0.3886, 0.6932, 0.4974], ["Al", "4e", 0.4036, 0.024, 0.2706]], "relaxed_in": "r²SCAN", "starting_structure": "one between the relaxed Co2Al9 and Ir2Al9, both begun in the structure of Co2Al9, which is a calculated one from the Materials Project"}, "values": {"mixing_energy_meV_per_atom": 3.7, "interaction_parameter_eV_per_shared_site": 0.11, "formation_energy_eV_per_atom": -0.479, "density_g_per_cm3": 5.37, "volume_Å3_per_atom": 15.77, "volume_above_vegards_law_percent": 0.1, "mean_nearest_neighbour_distances_Å": {"Co–Al": 2.46, "Ir–Al": 2.54}}, "ground_state": {"method": "r²SCAN", "program": "dft", "energy_above_hull_meV_per_atom": 4}, "notes_on_the_results": {"notes": ["The mixing energy takes the end members on the cell's own k-points, and would be 3.7 meV per atom with them on their usual meshes. In our tests on small cells of metals, the k-points left errors of up to 4 meV per atom in the mixing energy.", "The structure is the supercell's average, in Co2Al9's symmetry, and the atoms lie up to 0.12 Å from its sites. A learned potential took the relaxation's first steps, and DFT finished it."]}, "run_times": {"this_property": ["r²SCAN single point, 10 runs (22 atoms): from 10 s (120 k-points, light settings) to 53 s (120 k-points, spin-polarised, light settings) on 4 vCPUs, summing to 5.5 min.", "r²SCAN single point, 2 runs (44 atoms, 60 k-points, spin-polarised, light settings): 15 to 49 s each on 16 vCPUs.", "r²SCAN relaxation (22 atoms, 120 k-points, 6 steps): 3 s on one H100 GPU.", "r²SCAN single point with band energies (22 atoms, 150 k-points, bands at 220 k-points): 12 s on 16 vCPUs (AMD EPYC).", "The learned potential PET-MAD, first guess at the structure, which DFT may not use (22 atoms): 24 s on 4 vCPUs (AMD EPYC).", "r²SCAN single point (22 atoms, 30 k-points, spin-polarised): 14 s on 4 vCPUs (AMD EPYC).", "r²SCAN single point, 6 runs: from 7 s (22 atoms, 96 k-points, light settings) to 2.1 min (88 atoms, 4×4×4 k-mesh) on 16 vCPUs (AMD EPYC), summing to 3.0 min.", "r²SCAN relaxation, 2 runs (6 steps): 14 s (22 atoms, 120 k-points) and 2.4 min (88 atoms, 3×3×3 k-mesh) on 16 vCPUs (AMD EPYC).", "r²SCAN single point with band energies (22 atoms, 120 k-points, bands at 176 k-points): 20 s on 16 vCPUs (AMD EPYC).", "The learned potential PET-MAD, relaxations of the shaken end members, with the choice of their supercell (88 atoms): 2.3 min on 4 vCPUs (AMD EPYC).", "icet and the learned potential PET-MAD, search for a special quasirandom structure, and its relaxation to start DFT from (88 atoms): 2.4 min on 4 vCPUs (AMD EPYC).", "Together these used 2.7 vCPU-hours and 3 s of an H100.", "Its runs, timed or not, include those on its pure end members."]}}